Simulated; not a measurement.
{"formula": "Ba2InSi", "space_group": "Amm2", "property": "plasma frequency and Fermi velocity", "method": {"name": "r²SCAN", "program": "The DFT code and BoltzTraP2 26.3.1", "known_error": "In our tests on 28 metals, its plasma frequencies missed the measured ones by 13% in the median and were mostly too high, most of all in the magnets Fe and FeSn, at 1.7 and 2.6 times the measured."}, "notes": ["BoltzTraP2 interpolated the bands from 606 irreducible k-points. The sums over the Fermi surface are at 300 K, without spin–orbit coupling. The plasma frequency is Drude's, unscreened. All electrons are taken to have one mean free path λ, which isn't calculated. Correlations that make electrons heavier are left out.", "These are the figures of the magnetic order that is given, and can change much with that order."], "caution": "The crystal's structure or ground state is in some doubt; see the notes after the results.", "values": {"plasma_frequency_eV": 1.8, "rms_fermi_velocity_1e5_m_per_s": 3.08, "resistivity_times_mean_free_path_1e-16_ohm_m2": 52.4, "lowest_plasma_frequency_eV": 0.82, "highest_plasma_frequency_eV": 2.25, "resistivity_times_mean_free_path_along_best_axis_1e-16_ohm_m2": 36.0, "resistivity_times_mean_free_path_along_worst_axis_1e-16_ohm_m2": 155, "spin_polarisation_of_current_percent": 4}, "structure": {"cell": {"a": 4.524, "b": 5.124, "c": 12.709}, "sites": [["Ba", "2a", 0, 0, 0], ["Ba", "2b", 0.5, 0, 0.2793], ["In", "2a", 0, 0, 0.6983], ["Si", "2b", 0.5, 0, 0.5714]], "relaxed_in": "r²SCAN", "starting_structure": "a calculated one from the Alexandria database"}, "ground_state": {"method": "r²SCAN", "program": "dft", "energy_above_hull_meV_per_atom": 43, "magnetic_order": "ferromagnetic", "kind_of_order_is_decided_in_this_method": false}, "notes_on_the_results": {"notes": ["The plasma frequency is 2.25 eV along b, 1.99 along a and 0.82 along c, with a root mean square of 1.80.", "The resistivity times λ is 36.0 × 10⁻¹⁶ Ω m² along b, 43.5 along a and 155 along c, with a harmonic mean of 52.4.", "The mean plasma frequency is 1.30 eV for the majority spin and 1.25 eV for the minority spin, which add in squares. In these sums the two spins have 0.14 and 0.34 states per eV and atom, with root-mean-square velocities of 4.05 and 2.55 × 10⁵ m/s. With one relaxation time, the current's spin polarisation is 4%, in favour of the majority spin.", "The remaining notes are on the crystal's structure and ground state.", "The magnetic order is undecided, since no order with opposed spins was tried. DFT often gives a metal weak moments that the real one lacks, so this one's may not be real."]}, "run_times": {"this_property": ["r²SCAN single point with band energies, 5 runs (4 atoms, 1,440 k-points, spin-polarised): from 20 s (bands at 99 k-points) to 30 s (bands at 606 k-points) on 16 vCPUs (AMD EPYC), summing to 2.0 min.", "BoltzTraP2, band interpolation and Boltzmann transport, 3 runs (4 atoms, 6 bands): from 2 s (99 irreducible k-points) to 4 s (606 irreducible k-points) on 4 vCPUs (AMD EPYC), summing to 9 s.", "Together these used 32 vCPU-minutes."]}}